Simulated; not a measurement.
{"formula": "Mg2ZnP2", "space_group": "P3m1", "property": "point defect", "of": {"defect": "Zn on P's site", "site": ["P", "1a", 0, 0, 0.6099]}, "method": {"name": "HSE06 supercell at one k-point, with the atoms held where r²SCAN left them after a search in PBEsol, and corrected for its size", "program": "VASP 6.6.1, with our DFT code for the band gap and the permittivities, and pydefect 0.10.1 for the correction"}, "notes": ["The remaining notes are on the crystal's structure and ground state.", "The gap in r²SCAN is typically 20 to 30% too narrow, by our tests."], "caution": "Some of these results are doubtful; see the notes after them.", "structure": {"cell": {"a": 4.015, "c": 6.551}, "sites": [["Mg", "1a", 0, 0, 0], ["Mg", "1b", "1/3", "2/3", 0.3596], ["Zn", "1c", "2/3", "1/3", 0.7272], ["P", "1a", 0, 0, 0.6099], ["P", "1c", "2/3", "1/3", 0.1335]], "relaxed_in": "r²SCAN", "starting_structure": "a calculated one from the Materials Project"}, "values": {"host_band_gap_eV": 1.65, "stable_charges": [3, 1, 0, -1, -2, -3], "further_charges_may_be_stable": true, "transition_levels": [{"charges": "+3/+1", "above_valence_band_eV": 0.54, "below_conduction_band_eV": 1.11}, {"charges": "+1/0", "above_valence_band_eV": 0.86, "below_conduction_band_eV": 0.79}, {"charges": "0/-1", "above_valence_band_eV": 0.99, "below_conduction_band_eV": 0.66}, {"charges": "-1/-2", "above_valence_band_eV": 1.38, "below_conduction_band_eV": 0.27}, {"charges": "-2/-3", "above_valence_band_eV": 1.58, "below_conduction_band_eV": 0.07}]}, "ground_state": {"method": "r²SCAN", "program": "our DFT code", "energy_above_hull_meV_per_atom": 15, "magnetic_order": "none"}, "notes_on_the_results": {"notes": ["Charges from +3 to −3 were calculated, in a supercell of 50 atoms whose images lie 9.6 Å apart. There, at one mean-value k-point, away from Γ, VASP relaxed 22 defect structures with PBEsol, and then, with r²SCAN, the best at each charge that the defect held. A relaxation stops, often at its first step in the second functional, once it is predicted to gain under 4 meV more in the first or 8 meV in the second, and that gain is counted. One that runs out of steps may have up to 50 meV left. The size correction (after Kumagai and Oba) uses a static permittivity of 22 to 26 by axis. Of two sites it is on the one that is lowest at a charge of −3, by 1.23 eV in PBEsol. Its other charges were started only there, and on another site its levels may differ.", "VASP then ran HSE06 on seven of the defect's structures and on the perfect cell, with the atoms held. Those are the states that were stable in r²SCAN or might become so, and the hybrid hasn't tested any other charge. The valence-band top is the perfect cell's highest level, moved by r²SCAN's step from its k-point to the true top, and the gap of 1.7 eV is HSE06's by our DFT code.", "As the Fermi level rises through the gap, the defect's charge goes from +3 to +1, then 0, then −1, then −2, then −3. (+3/+1) lies 0.54 eV above the valence-band top and 1.11 eV below the conduction-band bottom. It takes more than one electron at once, but there the charge +2 lies 0.07 eV higher, so near that a negative U isn't shown. (+1/0) lies 0.86 eV above the valence-band top and 0.79 eV below the conduction-band bottom. (0/−1) lies 0.99 eV above the valence-band top and 0.66 eV below the conduction-band bottom. (−1/−2) lies 1.38 eV above the valence-band top and 0.27 eV below the conduction-band bottom. (−2/−3) lies 1.58 eV above the valence-band top and 0.07 eV below the conduction-band bottom.", "Counting from the valence-band top, the study from r²SCAN's energies, in the same gap, has (+3/+1) at 0.49 eV; (+1/0) at 0.80 eV; (0/−1) at 0.97 eV; (−1/−2) at 1.33 eV; (−2/−3) at 1.62 eV.", "At a charge of −3, it has 3 Zn at 2.32 to 2.36 Å and 4 Mg at 2.62 to 2.68 Å, where P had 3 Zn at 2.44 Å and 4 Mg at 2.56 to 2.84 Å, and lies 0.3 Å off the site. At a charge of −2, with one unpaired electron, it has 3 Zn at 2.36 to 2.38 Å and 4 Mg at 2.60 to 2.74 Å, where P had 3 Zn at 2.44 Å and 4 Mg at 2.56 to 2.84 Å, and lies 0.3 Å off the site. At a charge of −1, it has 3 Zn at 2.41 to 2.44 Å and 4 Mg at 2.61 to 2.84 Å, where P had 3 Zn at 2.44 Å and 4 Mg at 2.56 to 2.84 Å, and lies 0.3 Å off the site, and one Zn atom has moved 0.9 Å off its site. At a charge of 0, with one unpaired electron and 47% of the atoms' spin on three Zn, it has 3 Zn at 2.44 to 2.54 Å and 4 Mg at 2.67 to 2.91 Å, where P had 3 Zn at 2.44 Å and 4 Mg at 2.56 to 2.84 Å, and lies 0.4 Å off the site, and one Zn atom has moved 0.9 Å off its site. At a charge of +1, it has 3 Zn at 2.48 to 2.68 Å, 4 Mg at 2.71 to 2.96 Å and 1 P at 3.00 Å, where P had 3 Zn at 2.44 Å and 4 Mg at 2.56 to 2.84 Å, and lies 0.5 Å off the site, and one Zn atom has moved 0.9 Å off its site.", "That near the conduction-band bottom, and at so high a charge, (−1/−2) and (−2/−3) may not lie in the gap at all, given the error of the correction for the cell's size.", "No charge more positive than +3 was calculated, though it may reach one, so a level may be missing. Only the nearest neighbours are listed, so longer bonds may be left out.", "The charges 0 and −2 are stable by 0.10 eV at most, which is within this method's error, so they may not all be stable."], "on_the_method": {"known_error": "This sort of defect wasn't checked systematically, but donors' levels deeper than 0.1 eV were 0.3 eV from measured ones on average, and anion vacancies' 0.5 eV."}}, "run_times": {"this_property": ["Our DFT code, r²SCAN single point (5 atoms, 144 k-points): 5 s on 4 vCPUs (AMD EPYC).", "Our DFT code, HSE06 single point with band energies (5 atoms, 196 k-points, bands at 3 k-points): 33 s on 16 vCPUs (AMD EPYC).", "Our DFT code, r²SCAN single point with band energies (5 atoms, 243 k-points, bands at 4 k-points): 6 s on 4 vCPUs (AMD EPYC).", "Our DFT code, r²SCAN DFPT Γ-point phonons, permittivity and Born charges with their ground state (5 atoms, 196 k-points, 600-point k-mesh for the density and further k-points of its own for the field's response): 52 s on 4 vCPUs (AMD EPYC 9R45).", "pydefect, finite-size charge corrections, 31 runs: 2 to 3 s each on 4 vCPUs (AMD EPYC), summing to 75 s.", "Its runs, timed or not, include those on the perfect crystal, and the semilocal search for the defect's structures."]}}